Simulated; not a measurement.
{"formula": "Ag2NiRhF8", "space_group": "P2/m", "property": "Bader charges", "method": {"name": "r²SCAN+U (U = 2.4 eV on Ni), with Bader's analysis of the density", "program": "our DFT code", "known_error": "In our tests on over 100 crystals, our DFT code's and VASP's mean charges of an element differed by 0.01 e in the median, and by about 0.3 e at most, in perchlorates, where our DFT code's match a calculation with all the electrons."}, "notes": ["Sites are numbered by element in the order of the structure's list, and are given only where an element's atoms differ by 0.05 e or more.", "A Bader charge is not an oxidation state: in a salt it's usually smaller, and in an alloy it also counts how the atoms share the space.", "Our own script averages the atoms' charges, and gives any maximum of the density on a bond between two like atoms of a non-metal or metalloid to those atoms.", "Electrons between the atoms, as in an electride, count as an atom's unless the density has a maximum there.", "The remaining notes are on the crystal's structure and ground state.", "r²SCAN+U can choose the wrong magnetic order, or give one to a crystal that really has none."], "caution": "The crystal's structure or ground state is in some doubt; see the notes after the results.", "structure": {"cell": {"a": 5.046, "b": 6.337, "c": 5.2, "beta": 93.19}, "sites": [["Ag", "2i", 0, 0.2412, 0], ["Ni", "1g", 0.5, 0, 0.5], ["Rh", "1h", 0.5, 0.5, 0.5], ["F", "2m", 0.2605, 0, 0.1993], ["F", "2n", 0.25, 0.5, 0.1967], ["F", "4o", 0.3049, 0.2586, 0.6419]], "relaxed_in": "r²SCAN+U (U = 2.4 eV on Ni)", "starting_structure": "a calculated one from the Alexandria database"}, "values": {"mean_charges_e": {"Ag": 1.02, "Ni": 1.51, "Rh": 1.74, "F": -0.66}, "charges_of_unlike_sites_e": {"F1": -0.71, "F2": -0.62, "F3": -0.66}, "mean_basin_volumes_Å3": {"Ag": 17.2, "Ni": 9.3, "Rh": 12.1, "F": 13.8}}, "ground_state": {"method": "r²SCAN+U", "program": "our DFT code", "energy_above_hull_meV_per_atom": 40, "magnetic_order": "ferromagnetic", "kind_of_order_is_decided_in_this_method": false}, "notes_on_the_results": {"notes": ["The remaining notes are on the crystal's structure and ground state.", "The magnetic order is undecided, since the lowest states are too close to rank with confidence.", "The crystal comes out as a metal with its U, which suits insulators: a U favours moments, and an order of charges or orbitals that would open a gap can be missed."]}, "run_times": {"this_property": ["Our DFT code, r²SCAN+U single point with Bader charges (12 atoms, 560 k-points, spin-polarised): 57 s on 16 vCPUs (AMD EPYC)."]}}